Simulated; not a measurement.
{"formula": "In5GaF8", "space_group": "I-4", "property": "Seebeck coefficient against doping and temperature", "of": {"carriers": "electrons"}, "method": {"name": "Boltzmann equation at a constant relaxation time, on HSE06's bands with spin–orbit coupling, as our own script fitted them to its levels and r²SCAN's", "program": "The DFT code and BoltzTraP2 26.3.1", "known_error": "In our only tests with gaps over 1 eV in r²SCAN, on three oxides and TiCoSb, whose gaps reach 2.2 eV, it fell short of all 14 measured coefficients, typically by a third."}, "notes": ["BoltzTraP2 interpolated the bands from 190 k-points that symmetry leaves distinct, and misses further points near the edges by about 2 meV.", "Each mass is that of one parabolic band with as many electrons and the same conductivity or Seebeck coefficient.", "The values without an axis are for grains of all orientations side by side.", "While one sign of carrier conducts, the coefficient depends on how the relaxation time changes with energy, and not on its length. The second set of values has scattering in proportion to the density of states, which in doped crystals missed measurements by more, nearly always falling short, and sometimes had the wrong sign.", "The highest power factor is sought among the dopings of 10¹⁷ to 10²¹ per cm³ that give the coefficient the carriers' own sign, and leave the Fermi level within 0.5 eV of the gap.", "Doping only moves the Fermi level in the static crystal's bands, which is crude at 10²¹ per cm³. Phonon drag and polarons are left out, and whether the crystal can be so doped or so heated isn't calculated.", "The remaining notes are on the crystal's structure and ground state.", "The gap of a halide in r²SCAN is typically 25 to 35% too narrow, by our tests."], "structure": {"cell": {"a": 7.323, "c": 10.393}, "sites": [["In", "2a", 0, 0, 0], ["In", "8g", 0.0167, 0.2429, 0.6229], ["Ga", "2c", 0, 0.5, 0.25], ["F", "8g", 0.0144, 0.3103, 0.8444], ["F", "8g", 0.0713, 0.313, 0.1532]], "relaxed_in": "r²SCAN", "starting_structure": "a calculated one from the Alexandria database"}, "values": {"net_doping_per_cm3": [1e+18, 1e+19, 1e+20, 1e+21], "seebeck_coefficient_microvolt_per_K": {"300 K": [-540, -343, -160, -44], "600 K": [-632, -434, -241, -78], "900 K": [-680, -482, -286, -102]}, "seebeck_coefficient_with_scattering_by_density_of_states_microvolt_per_K": {"300 K": [-483, -288, -112, 7], "600 K": [-570, -372, -180, -14], "900 K": [-621, -423, -227, -45]}, "seebeck_coefficient_by_axis_microvolt_per_K": {"a": {"300 K": [-540, -343, -161, -46], "600 K": [-633, -435, -242, -79], "900 K": [-681, -483, -287, -102]}, "c": {"300 K": [-539, -342, -159, -40], "600 K": [-629, -431, -238, -76], "900 K": [-679, -480, -284, -102]}}, "conductivity_over_relaxation_time_1e18_per_ohm_m_s": {"300 K": [0.046, 0.46, 4.4, 31], "600 K": [0.038, 0.38, 3.7, 26], "900 K": [0.029, 0.29, 2.8, 20]}, "conductivity_over_relaxation_time_by_axis_1e18_per_ohm_m_s": {"a": {"300 K": [0.047, 0.47, 4.5, 32], "600 K": [0.04, 0.4, 3.8, 27], "900 K": [0.03, 0.3, 2.9, 21]}, "c": {"300 K": [0.043, 0.43, 4.1, 27], "600 K": [0.035, 0.35, 3.4, 23], "900 K": [0.027, 0.27, 2.6, 18]}}, "fermi_level_above_the_conduction_band_bottom_eV": {"300 K": [-0.1, -0.04, 0.04, 0.2], "600 K": [-0.26, -0.14, -0.01, 0.18], "900 K": [-0.45, -0.27, -0.08, 0.14]}, "conductivity_mass_in_electron_masses": {"300 K": [0.61, 0.62, 0.64, 0.92], "600 K": [0.74, 0.74, 0.77, 1.1], "900 K": [0.96, 0.97, 1.0, 1.4]}, "seebeck_mass_in_electron_masses": {"300 K": [1.4, 1.4, 1.4, 1.5], "600 K": [1.5, 1.5, 1.5, 1.4], "900 K": [1.4, 1.4, 1.4, 1.2]}, "highest_power_factor_over_relaxation_time_1e10_W_per_m_K2_s": {"300 K": 11, "600 K": 25, "900 K": 30}, "doping_at_that_power_factor_per_cm3": {"300 K": 1e+20, "600 K": 3e+20, "900 K": 4e+20}, "seebeck_coefficient_at_that_power_factor_microvolt_per_K": {"300 K": -139, "600 K": -164, "900 K": -182}, "gap_of_these_bands_eV": 3.1}, "ground_state": {"method": "r²SCAN", "program": "dft", "energy_above_hull_meV_per_atom": 87, "magnetic_order": "none"}, "notes_on_the_results": {"notes": ["The bands are r²SCAN's, corrected by a fit to HSE06's own levels at 35 k-points. Near the edges the fit misses a point that is left out of it by about 2 meV, on average.", "The bands have a gap of 3.10 eV, against a gap of 2.61 eV in r²SCAN with spin–orbit coupling.", "Within 0.3 eV of their bottom, the conduction bands have minima at the zone-boundary point k = (0.5, 0, 0.5) (4 valleys). Here k is in the reciprocal axes of the conventional cell. Valleys with a barrier of under 15 meV between them count as one."]}, "run_times": {"this_property": ["r²SCAN+SOC single point with band energies, 6 runs (14 atoms, 4×4×4 k-mesh): from 10 s (bands at 5 k-points) to 66 s (bands at 75 k-points) on 16 vCPUs, summing to 3.9 min.", "Gaussian-process model of a hybrid's correction to the bands, 3 runs: 1 to 2 s each on 4 vCPUs (AMD EPYC), summing to 5 s.", "HSE06+SOC single point with band energies, 2 runs (14 atoms, 16 k-points, light settings): 2.4 min (bands at 18 k-points) and 5.4 min (bands at 12 k-points) on 16 vCPUs.", "BoltzTraP2, band interpolation and Boltzmann transport (14 atoms, 16 bands, 190 irreducible k-points): 6 s on 4 vCPUs (AMD EPYC).", "BoltzTraP2, band interpolation and search for valleys (14 atoms, 16 bands, 190 irreducible k-points): 3 s on 4 vCPUs (AMD EPYC).", "Together these used 3.1 vCPU-hours."]}}